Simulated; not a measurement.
{"formula": "La2RhPd3Sn4", "space_group": "P-4m2", "property": "orbital make-up of the electronic states", "method": {"name": "r²SCAN, with Löwdin's projections of the states", "program": "our DFT code", "known_error": "In our tests on 61 crystals, our DFT code and VASP agreed within 0.05 eV on a centre and 1 point on a share nine times in ten, but another choice of orbitals often changes a share by 10 to 60% of itself, and typically moves a centre by 0.1 eV, or by 0.3 for an early metal's d and 0.7 for a metal's p."}, "notes": ["Our DFT code projects the states on free atoms' orbitals, made orthogonal by Löwdin's method, and our own script averages over energy, so counts and shares are approximate.", "A shell's centre is the mean energy of the middle 80% of its filled states, over all its element's atoms, and its marks are the means around their 10% and 90% points. Its count includes its share of the bonds, so a formally empty shell has one too.", "Energies are from the Fermi level, and states are counted down to −12 eV, or −17 for La 5d, Sn 5s and Sn 5p. A shell may have gaps between its marks, so its centre is a mean and needn't be a level. Weight in a distant band can pull a mark far out, and the centre too.", "Densities of states are of both spins, and are converged to about 5%, except beside narrow peaks and in dips. Those at the Fermi level are averaged over about 0.1 eV, so beside a steep edge they take in its tail.", "The rest of the states lies in shells that aren't named, such as most elements' outer s, or in no orbital, as between the atoms. Most metals' empty p shells aren't projected on, so their neighbours' counts and shares take in part of that weight.", "The d shell of La is wide enough to take in part of the neighbours' states, so its weight in the filled states and at the Fermi level can be too high.", "The f shell of La is empty in the free atom, so its count is mixed in from other states, and its weight in the filled states and at the Fermi level depends much on the projection.", "These states are calculated without spin–orbit coupling, which would split Sn 5p."], "structure": {"cell": {"a": 4.583, "c": 10.73}, "sites": [["La", "2g", 0, 0.5, 0.2448], ["Rh", "1a", 0, 0, 0], ["Pd", "1b", 0.5, 0.5, 0], ["Pd", "2g", 0, 0.5, 0.6319], ["Sn", "1c", 0.5, 0.5, 0.5], ["Sn", "1d", 0, 0, 0.5], ["Sn", "2g", 0, 0.5, 0.8764]], "relaxed_in": "r²SCAN", "starting_structure": "a calculated one from the Alexandria database"}, "values": {"filled_shells": {"La 5d": {"electrons_per_atom": 2.0, "centre_eV": -2.24, "lower_mark_eV": -6.7, "upper_mark_eV": -0.3}, "La 4f": {"electrons_per_atom": 0.2, "centre_eV": -1.71, "lower_mark_eV": -4.6, "upper_mark_eV": -0.2}, "Rh 4d": {"electrons_per_atom": 8.5, "centre_eV": -2.25, "lower_mark_eV": -3.8, "upper_mark_eV": -0.9}, "Pd 4d": {"electrons_per_atom": 9.3, "centre_eV": -3.49, "lower_mark_eV": -4.7, "upper_mark_eV": -2.1}, "Sn 5s": {"electrons_per_atom": 1.4, "centre_eV": -7.76, "lower_mark_eV": -9.4, "upper_mark_eV": -2.8}, "Sn 5p": {"electrons_per_atom": 2.7, "centre_eV": -2.95, "lower_mark_eV": -5.5, "upper_mark_eV": -0.6}}, "states_at_the_fermi_level_per_eV_per_atom": 0.6, "mean_states_per_eV_per_atom_in_ranges_from_the_fermi_level": {"−1.5 to 0 eV": 0.58, "−0.3 to 0 eV": 0.61, "0 to 0.3 eV": 0.6, "0 to 1.5 eV": 0.47}, "shares_at_the_fermi_level_percent": {"Sn 5p": 30, "La 5d": 27, "Rh 4d": 18, "Pd 4d": 13, "Sn 5s": 3, "La 4f": 3, "the rest": 6}, "states_at_the_fermi_level_per_eV_per_atom_of_its_element": {"La 5d": 0.82, "La 4f": 0.088, "Rh 4d": 1.06, "Pd 4d": 0.26, "Sn 5s": 0.047, "Sn 5p": 0.44}}, "ground_state": {"method": "r²SCAN", "program": "our DFT code", "energy_above_hull_meV_per_atom": 17, "magnetic_order": "none"}, "notes_on_the_results": {"notes": ["Within 1.5 eV of the Fermi level the density of states, per eV and atom and averaged over about 0.1 eV, is highest (0.67) at the lower end of that range. Within 1.5 eV of the Fermi level it is lowest (0.31) at +1.40 eV."]}, "run_times": {"this_property": ["Our DFT code, r²SCAN single point with density of states (10 atoms, 256 k-points, 1,176-point k-mesh for the density of states): 33 s on 16 vCPUs (AMD EPYC)."]}}